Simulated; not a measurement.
{"series": "Capture at the levels of Pd_Si in 4H-SiC", "what_changes": "the charge", "about": "These values are gathered from the members' own records, and the series may have further members that aren't given here. A pair of members is compared in the methods that have both. The methods disagree on it if two put it in opposite orders, each by more than any stated margin, and it's otherwise too close to tell if one is within that margin. Signs are counted likewise. A percentage is null where the mean size is within the margin. Agreement between methods doesn't show that they're right.", "quantities": [{"quantity": "the level above the valence band, in eV", "methods_and_checks": ["DFT, in supercells of 120 to 224 sites, with the screened hybrid HSE06, r²SCAN with 1/ε∞ of exact exchange (DD-r²SCAN), the middle-range hybrid HISS and plain r²SCAN. Each has its own band edges and its own curves, along the line between the two charges' minima. A small v is a vacancy. HSE06's levels passed their lab check, missing 55 measured ones, mostly in Si, Ge and GaN, by 0.13 eV on average (10% of the gap), while HISS's and r²SCAN's failed it. HSE06's differences within a host missed by 0.14 eV, nearly their own mean size, its only three in oxides were about 0.4 eV too shallow, and no gate oxide or silicon nitride was checked."], "members": [{"member": "(+2/+1)", "note": "It lies on the hexagonal site of Si.", "HSE06": 0.35, "DD-r²SCAN": 0.46, "HISS": 0.46, "r²SCAN": 0.14}, {"member": "(+1/0)", "note": "It lies on the hexagonal site of Si.", "HSE06": 0.94, "DD-r²SCAN": 1.06, "HISS": 1.1, "r²SCAN": 0.68}, {"member": "(0/-1)", "note": "It lies on the hexagonal site of Si.", "HSE06": 1.5, "DD-r²SCAN": 1.61, "r²SCAN": 1.22}, {"member": "(-1/-2)", "note": "It lies on the hexagonal site of Si.", "HSE06": 2.54, "DD-r²SCAN": 2.73, "HISS": 2.85, "r²SCAN": 2.22}]}, {"quantity": "the mean of the two charges' relaxation energies, in eV", "methods_and_checks": ["DFT, in supercells of 120 to 224 sites, with the screened hybrid HSE06, r²SCAN with 1/ε∞ of exact exchange (DD-r²SCAN), the middle-range hybrid HISS and plain r²SCAN. Each has its own band edges and its own curves, along the line between the two charges' minima. A small v is a vacancy. These missed their lab check: 20 in HSE06, mostly in GaN, were too large by 0.17 eV on average (53% of their mean), as an offset and not a factor, though changes within a host were good to 28%."], "members": [{"member": "(+2/+1)", "note": "It lies on the hexagonal site of Si.", "HSE06": 0.28, "DD-r²SCAN": 0.28, "HISS": 0.32}, {"member": "(+1/0)", "note": "It lies on the hexagonal site of Si.", "HSE06": 0.28, "DD-r²SCAN": 0.28, "HISS": 0.32}, {"member": "(0/-1)", "note": "It lies on the hexagonal site of Si.", "HSE06": 0.28, "DD-r²SCAN": 0.29, "HISS": 0.31}, {"member": "(-1/-2)", "note": "It lies on the hexagonal site of Si.", "HSE06": 0.26, "DD-r²SCAN": 0.27, "HISS": 0.29}]}, {"quantity": "the classical barrier to capturing an electron, in eV, where the level is in the gap and the curves give one under 2.5", "methods_and_checks": ["DFT, in supercells of 120 to 224 sites, with the screened hybrid HSE06, r²SCAN with 1/ε∞ of exact exchange (DD-r²SCAN), the middle-range hybrid HISS and plain r²SCAN. Each has its own band edges and its own curves, along the line between the two charges' minima. A small v is a vacancy. These missed their lab check: half of 16 in HSE06 were 0.12 to 2.3 eV where the measured activation energy is under 0.09, so a high one doesn't show that the real capture is slow."], "members": [{"member": "(+2/+1)", "note": "It lies on the hexagonal site of Si. HSE06's is over 2.5."}, {"member": "(+1/0)", "note": "It lies on the hexagonal site of Si. HSE06's is over 2.5."}, {"member": "(0/-1)", "note": "It lies on the hexagonal site of Si."}, {"member": "(-1/-2)", "note": "It lies on the hexagonal site of Si. HSE06's, DD-r²SCAN's, HISS's and r²SCAN's rest on an extended curve.", "r²SCAN": 0.02}]}, {"quantity": "the classical barrier to capturing a hole, in eV, where the level is in the gap and the curves give one under 2.5", "methods_and_checks": ["DFT, in supercells of 120 to 224 sites, with the screened hybrid HSE06, r²SCAN with 1/ε∞ of exact exchange (DD-r²SCAN), the middle-range hybrid HISS and plain r²SCAN. Each has its own band edges and its own curves, along the line between the two charges' minima. A small v is a vacancy. These missed their lab check: half of 16 in HSE06 were 0.12 to 2.3 eV where the measured activation energy is under 0.09, so a high one doesn't show that the real capture is slow."], "members": [{"member": "(+2/+1)", "note": "It lies on the hexagonal site of Si.", "HSE06": 0.01, "DD-r²SCAN": 0.04, "HISS": 0.02, "r²SCAN": 0.01}, {"member": "(+1/0)", "note": "It lies on the hexagonal site of Si. HSE06's, DD-r²SCAN's, HISS's and r²SCAN's rest on an extended curve."}, {"member": "(0/-1)", "note": "It lies on the hexagonal site of Si. HSE06's, DD-r²SCAN's, HISS's and r²SCAN's rest on an extended curve."}, {"member": "(-1/-2)", "note": "It lies on the hexagonal site of Si. HSE06's is over 2.5."}]}]}